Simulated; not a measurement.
{"formula": "Th2O(PO4)2", "space_group": "Cmce", "property": "point defect", "of": {"defect": "Cl on O's site", "site": ["O", "4a", 0, 0, 0]}, "method": {"name": "HSE06 supercell at one k-point, with the atoms held where r²SCAN left them after a search in PBEsol, and corrected for its size", "program": "VASP 6.6.1, with our DFT code for the band gap and the permittivities, and pydefect 0.10.1 for the correction"}, "notes": ["Only the nearest neighbours are listed, so longer bonds may be left out.", "The remaining notes are on the crystal's structure and ground state.", "The gap in r²SCAN is typically 20 to 30% too narrow, by our tests."], "caution": "Some of these results are doubtful; see the notes after them.", "values": {"host_band_gap_eV": 6.95, "stable_charges": [1, 0, -1], "transition_levels": [{"charges": "+1/0", "above_valence_band_eV": 5.45, "below_conduction_band_eV": 1.5}, {"charges": "0/-1", "above_valence_band_eV": 6.46, "below_conduction_band_eV": 0.49}]}, "structure": {"cell": {"a": 7.219, "b": 9.266, "c": 12.915}, "sites": [["Th", "8f", 0, 0.2072, 0.0725], ["P", "8f", 0, 0.1104, 0.3595], ["O", "4a", 0, 0, 0], ["O", "8f", 0, 0.0519, 0.6236], ["O", "8f", 0, 0.1462, 0.2448], ["O", "16g", 0.167, 0.1822, 0.416]], "relaxed_in": "r²SCAN", "starting_structure": "a calculated one from the Materials Project"}, "ground_state": {"method": "r²SCAN", "program": "our DFT code", "energy_above_hull_meV_per_atom": 9, "magnetic_order": "none"}, "notes_on_the_results": {"notes": ["Charges from +1 to −1 were calculated, in a supercell of 104 atoms whose images lie 11.7 Å apart. There, at one mean-value k-point, away from Γ, VASP relaxed 14 defect structures with PBEsol, and then, with r²SCAN, the best at each charge that the defect held. A relaxation stops, often at its first step in the second functional, once it is predicted to gain under 4 meV more in the first or 8 meV in the second, and that gain is counted. One that runs out of steps may have up to 50 meV left. The size correction (after Kumagai and Oba) uses a static permittivity of 8.7 to 9.6 by axis. Of three sites it is on the one that is lowest at a charge of +1, by 1.12 and 1.53 eV in PBEsol. Its other charges were started only there, and on another site its levels may differ. Of the four sites that O has, only three were calculated.", "VASP then ran HSE06 on three of the defect's structures and on the perfect cell, with the atoms held. Those are the states that were stable in r²SCAN or might become so, and the hybrid hasn't tested any other charge. The valence-band top is the perfect cell's highest level, moved by r²SCAN's step from its k-point to the true top, and the gap of 7.0 eV is HSE06's by our DFT code. These values leave out spin–orbit coupling, which narrows the ground state's gap by 0.10 eV.", "As the Fermi level rises through the gap, the defect's charge goes from +1 to 0, then −1. (+1/0) lies 5.45 eV above the valence-band top and 1.50 eV below the conduction-band bottom. (0/−1) lies 6.46 eV above the valence-band top and 0.49 eV below the conduction-band bottom.", "Counting from the valence-band top, the study from r²SCAN's energies, in the same gap, has (+1/0) at 5.25 eV; (0/−1) at 6.34 eV.", "At a charge of +1, it has 2 Th at 2.69 to 2.74 Å and 5 O at 3.00 to 3.24 Å, where O had 2 Th at 2.14 Å and 2 O at 3.13 Å, and lies 1.1 Å off the site. At a charge of 0, with one unpaired electron and 93% of the atoms' spin on two Th, it has 2 Th at 2.70 to 2.81 Å, 5 O at 2.90 to 3.22 Å and 1 P at 3.14 Å, where O had 2 Th at 2.14 Å, and lies 1.7 Å off the site. At a charge of −1, it has 2 Th at 2.73 to 2.84 Å, 8 O at 2.81 to 3.29 Å and 1 P at 3.16 Å, where O had 2 Th at 2.14 Å and 2 O at 3.13 Å, and lies 1.9 Å off the site.", "Much of the conduction-band bottom lies on Th, whose 5f levels r²SCAN misplaces, so the defect's levels are less sure than usual.", "In the study in r²SCAN, the last electron at a charge of −1 is bound hardly more deeply, if at all, than one that traps itself in the perfect crystal, which gains 0.86 eV with its self-interaction avoided. So it may belong or pass to the host, and that charge may not be stable. HSE06 often makes so wide a gap too narrow, by a few tenths of an eV or, in the widest, by over 2 eV, so levels may lie further from one edge or both than is given, and one just inside the true gap may be missed."], "on_the_method": {"known_error": "Twenty donors' levels were 0.13 eV from measured ones on average, but the eight deeper than 0.1 eV were 0.3 off and the worst 1.2."}}, "run_times": {"this_property": ["Our DFT code, r²SCAN single point (26 atoms, 24 k-points): 16 s on 4 vCPUs (Intel Xeon).", "Our DFT code, HSE06 single point (26 atoms, 16 k-points): 49 s on 16 vCPUs (AMD EPYC).", "Our DFT code, r²SCAN single point with band energies (26 atoms, 75 k-points, bands at 4 k-points): 6 s on 16 vCPUs (AMD EPYC).", "Our DFT code, r²SCAN DFPT Γ-point phonons, permittivity and Born charges with their ground state (26 atoms, 24 k-points, further k-points of its own for the field's response): 84 s on 16 vCPUs (Intel Xeon).", "pydefect, finite-size charge corrections, 14 runs: 2 to 3 s each on 4 vCPUs, summing to 33 s.", "Its runs, timed or not, include those on the perfect crystal, and the semilocal search for the defect's structures."]}}